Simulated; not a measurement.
{"formula": "BaSr3Ti4O12", "space_group": "P4/mmm", "property": "infrared spectrum", "method": {"name": "r²SCAN, from the harmonic vibrations at Γ and the Born charges", "program": "dft", "known_error": "In our tests of r²SCAN on 200 measured infrared and Raman lines of 41 crystals, half of the frequencies were within 1.6% and nine in ten within 7%, soft ones worst, but no intensity was compared with a measurement."}, "notes": ["The lines are at their harmonic, transverse frequencies, and a negative one is imaginary. Stability away from Γ wasn't calculated. Intensities are areas, averaged over directions and for a mole of the formula as it's written. A relative one has the largest as 100, and is null where symmetry forbids the line. Brackets give the direction of the field that is absorbed. Only the main shares of the kinetic energy are given. A line with no motion named may still stretch bonds.", "The remaining notes are on the crystal's structure and ground state.", "The gap in r²SCAN is typically 20 to 30% too narrow, by our tests."], "caution": "Some of these results are doubtful; see the notes after them.", "structure": {"cell": {"a": 3.929, "c": 15.716}, "sites": [["Ba", "1a", 0, 0, 0], ["Sr", "1b", 0, 0, 0.5], ["Sr", "2g", 0, 0, 0.2524], ["Ti", "2h", 0.5, 0.5, 0.1288], ["Ti", "2h", 0.5, 0.5, 0.3762], ["O", "1c", 0.5, 0.5, 0], ["O", "1d", 0.5, 0.5, 0.5], ["O", "2h", 0.5, 0.5, 0.2522], ["O", "4i", 0, 0.5, 0.1305], ["O", "4i", 0, 0.5, 0.3762]], "relaxed_in": "r²SCAN", "starting_structure": "a calculated one from the Materials Project"}, "values": {"infrared_active_lines": 20, "strongest_line_cm-1": null, "as_calculated_for_the_unstable_structure": {"strongest_line_cm-1": null, "its_intensity_km_per_mol": null, "total_intensity_km_per_mol": 42969, "highest_polar_longitudinal_frequency_cm-1": 779, "lines": [{"frequency_cm-1": -133, "symmetry": "A2u (∥ c)", "relative_intensity": 50, "raman_active": false, "kinetic_energy": "O 60%, Ti 37%", "motion": "stretches Ti–O"}, {"frequency_cm-1": -128, "symmetry": "Eu (⊥ c)", "relative_intensity": 100, "raman_active": false, "kinetic_energy": "O 61%, Ti 36%", "motion": "stretches Ti–O"}, {"frequency_cm-1": -93, "symmetry": "Eg", "relative_intensity": null, "raman_active": true, "kinetic_energy": "Ti 63%, O 30%", "motion": "stretches Ti–O"}, {"frequency_cm-1": -74, "symmetry": "Eu (⊥ c)", "relative_intensity": 0, "raman_active": false, "kinetic_energy": "Ti 71%, O 19%", "motion": "stretches Ti–O"}, {"frequency_cm-1": -22, "symmetry": "Eg", "relative_intensity": null, "raman_active": true, "kinetic_energy": "Ti 83%", "motion": "stretches Ti–O"}, {"frequency_cm-1": 97, "symmetry": "Eu (⊥ c)", "relative_intensity": 0, "raman_active": false, "kinetic_energy": "Ba 39%, O 35%, Sr 26%"}, {"frequency_cm-1": 99, "symmetry": "Eg", "relative_intensity": null, "raman_active": true, "kinetic_energy": "Sr 67%, O 31%"}, {"frequency_cm-1": 109, "symmetry": "Eu (⊥ c)", "relative_intensity": 0, "raman_active": false, "kinetic_energy": "Sr 85%"}, {"frequency_cm-1": 127, "symmetry": "A2u (∥ c)", "relative_intensity": 0, "raman_active": false, "kinetic_energy": "Ba 50%, Sr 38%"}, {"frequency_cm-1": 133, "symmetry": "A1g", "relative_intensity": null, "raman_active": true, "kinetic_energy": "Sr 86%"}, {"frequency_cm-1": 155, "symmetry": "Eu (⊥ c)", "relative_intensity": 0, "raman_active": false, "kinetic_energy": "Sr 41%, Ti 38%, O 20%"}, {"frequency_cm-1": 159, "symmetry": "Eg", "relative_intensity": null, "raman_active": true, "kinetic_energy": "O 46%, Ti 32%, Sr 21%"}, {"frequency_cm-1": 162, "symmetry": "A2u (∥ c)", "relative_intensity": 0, "raman_active": false, "kinetic_energy": "Sr 39%, Ti 37%, O 15%"}, {"frequency_cm-1": 167, "symmetry": "A2u (∥ c)", "relative_intensity": 0, "raman_active": false, "kinetic_energy": "Sr 83%, Ba 16%"}, {"frequency_cm-1": 176, "symmetry": "Eu (⊥ c)", "relative_intensity": 0, "raman_active": false, "kinetic_energy": "O 42%, Ti 27%, Ba 26%"}, {"frequency_cm-1": 184, "symmetry": "Eg", "relative_intensity": null, "raman_active": true, "kinetic_energy": "O 81%, Ti 17%"}, {"frequency_cm-1": 221, "symmetry": "A1g", "relative_intensity": null, "raman_active": true, "kinetic_energy": "Ti 53%, O 35%"}, {"frequency_cm-1": 236, "symmetry": "A2u (∥ c)", "relative_intensity": 0, "raman_active": false, "kinetic_energy": "Ti 51%, O 39%"}, {"frequency_cm-1": 257, "symmetry": "Eu (⊥ c)", "relative_intensity": 0, "raman_active": false, "kinetic_energy": "O 100%"}, {"frequency_cm-1": 261, "symmetry": "B2u", "relative_intensity": null, "raman_active": false, "kinetic_energy": "O 100%"}, {"frequency_cm-1": 279, "symmetry": "A1g", "relative_intensity": null, "raman_active": true, "kinetic_energy": "O 55%, Ti 45%"}, {"frequency_cm-1": 281, "symmetry": "B1g", "relative_intensity": null, "raman_active": true, "kinetic_energy": "O 100%"}, {"frequency_cm-1": 285, "symmetry": "Eg", "relative_intensity": null, "raman_active": true, "kinetic_energy": "O 100%"}, {"frequency_cm-1": 288, "symmetry": "B2u", "relative_intensity": null, "raman_active": false, "kinetic_energy": "O 100%"}, {"frequency_cm-1": 300, "symmetry": "Eu (⊥ c)", "relative_intensity": 0, "raman_active": false, "kinetic_energy": "O 100%"}, {"frequency_cm-1": 306, "symmetry": "B1g", "relative_intensity": null, "raman_active": true, "kinetic_energy": "O 100%"}, {"frequency_cm-1": 338, "symmetry": "Eu (⊥ c)", "relative_intensity": 0, "raman_active": false, "kinetic_energy": "O 100%"}, {"frequency_cm-1": 482, "symmetry": "Eg", "relative_intensity": null, "raman_active": true, "kinetic_energy": "O 99%", "motion": "stretches Ti–O"}, {"frequency_cm-1": 496, "symmetry": "A2u (∥ c)", "relative_intensity": 1, "raman_active": false, "kinetic_energy": "O 86%"}, {"frequency_cm-1": 497, "symmetry": "Eu (⊥ c)", "relative_intensity": 0, "raman_active": false, "kinetic_energy": "O 99%", "motion": "stretches Ti–O"}, {"frequency_cm-1": 500, "symmetry": "A1g", "relative_intensity": null, "raman_active": true, "kinetic_energy": "O 70%, Ti 30%"}, {"frequency_cm-1": 506, "symmetry": "Eg", "relative_intensity": null, "raman_active": true, "kinetic_energy": "O 99%", "motion": "stretches Ti–O"}, {"frequency_cm-1": 511, "symmetry": "A2u (∥ c)", "relative_intensity": 3, "raman_active": false, "kinetic_energy": "O 81%, Ti 19%"}, {"frequency_cm-1": 520, "symmetry": "Eu (⊥ c)", "relative_intensity": 10, "raman_active": false, "kinetic_energy": "O 99%", "motion": "stretches Ti–O"}, {"frequency_cm-1": 546, "symmetry": "A1g", "relative_intensity": null, "raman_active": true, "kinetic_energy": "Ti 55%, O 45%"}, {"frequency_cm-1": 687, "symmetry": "A2u (∥ c)", "relative_intensity": 2, "raman_active": false, "kinetic_energy": "O 91%", "motion": "stretches Ti–O"}, {"frequency_cm-1": 769, "symmetry": "A2u (∥ c)", "relative_intensity": 0, "raman_active": false, "kinetic_energy": "O 94%", "motion": "stretches Ti–O"}, {"frequency_cm-1": 777, "symmetry": "A1g", "relative_intensity": null, "raman_active": true, "kinetic_energy": "O 86%", "motion": "stretches Ti–O"}]}}, "ground_state": {"method": "r²SCAN", "program": "dft", "energy_above_hull_meV_per_atom": 4, "magnetic_order": "none"}, "notes_on_the_results": {"notes": ["By symmetry, the optical modes are 6A1g + 2B1g + 8Eg, seen in Raman spectra alone; 9A2u + 11Eu, seen in infrared spectra alone; and 2B2u, seen in neither.", "The mode at 128i cm⁻¹ would give the strongest line if its frequency were real. No line or strength counts as a value, since the structure is unstable.", "The Born charges, as means over directions and each element's atoms, are 2.74 for Ba, 2.52 for Sr, 7.16 for Ti and −3.24 for O.", "An imaginary frequency means that in r²SCAN the crystal would distort along that vibration. Moving the atoms along the vibration at 133i cm⁻¹ would lower the space group to P4mm."]}, "run_times": {"this_property": ["r²SCAN DFPT Γ-point phonons, permittivity and Born charges with their ground state (20 atoms, 64 k-points, further k-points of its own for the field's response): 61 s on 16 vCPUs (AMD EPYC)."]}}